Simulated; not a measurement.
{"formula": "In3Sn", "space_group": "Immm", "property": "orbital make-up of the electronic states", "method": {"name": "r²SCAN, with Löwdin's projections of the states", "program": "our DFT code", "known_error": "In our tests on 61 crystals, our DFT code and VASP agreed within 0.05 eV on a centre and 1 point on a share nine times in ten, but another choice of orbitals often changes a share by 10 to 60% of itself, and typically moves a centre by 0.1 eV, or by 0.3 for an early metal's d and 0.7 for a metal's p."}, "notes": ["Our DFT code projects the states on free atoms' orbitals, made orthogonal by Löwdin's method, and our own script averages over energy, so counts and shares are approximate.", "A shell's centre is the mean energy of the middle 80% of its filled states, over all its element's atoms, and its marks are the means around their 10% and 90% points. Its count includes its share of the bonds, so a formally empty shell has one too.", "Energies are from the Fermi level, and states are counted down to −17 eV. A shell may have gaps between its marks, so its centre is a mean and needn't be a level. Weight in a distant band can pull a mark far out, and the centre too.", "Densities of states are of both spins, and are converged to about 5%, except beside narrow peaks and in dips. Those at the Fermi level are averaged over about 0.1 eV, so beside a steep edge they take in its tail.", "The rest of the states lies in shells that aren't named, such as most elements' outer s, or in no orbital, as between the atoms.", "These states are calculated without spin–orbit coupling, which would split In 5p and Sn 5p.", "The remaining notes are on the crystal's structure and ground state.", "r²SCAN puts grey tin, the reference for Sn, about 0.1 eV per atom too far below white tin, the metal (against the real difference in Mehl et al., arXiv:2010.07168). So a metal's formation energy can be about 0.1 eV too high for each Sn atom, as our fit to measured intermetallics also finds, with a wide scatter. That changes its energy above the hull only where elemental Sn is a competing phase."], "caution": "The crystal's structure or ground state is in some doubt; see the notes after the results.", "structure": {"cell": {"a": 3.311, "b": 5.681, "c": 11.388}, "sites": [["In", "2a", 0, 0, 0], ["In", "4j", 0.5, 0, 0.2547], ["Sn", "2c", 0.5, 0.5, 0]], "relaxed_in": "r²SCAN", "starting_structure": "a calculated one from the Alexandria database"}, "values": {"filled_shells": {"In 5s": {"electrons_per_atom": 1.3, "centre_eV": -4.47, "lower_mark_eV": -8.3, "upper_mark_eV": -1.0}, "In 5p": {"electrons_per_atom": 1.7, "centre_eV": -3.69, "lower_mark_eV": -8.4, "upper_mark_eV": -0.6}, "Sn 5s": {"electrons_per_atom": 1.6, "centre_eV": -6.53, "lower_mark_eV": -9.7, "upper_mark_eV": -2.0}, "Sn 5p": {"electrons_per_atom": 2.3, "centre_eV": -3.06, "lower_mark_eV": -7.5, "upper_mark_eV": -0.5}}, "states_at_the_fermi_level_per_eV_per_atom": 0.46, "mean_states_per_eV_per_atom_in_ranges_from_the_fermi_level": {"−1.5 to 0 eV": 0.47, "−0.3 to 0 eV": 0.46, "0 to 0.3 eV": 0.52, "0 to 1.5 eV": 0.49}, "shares_at_the_fermi_level_percent": {"In 5p": 48, "Sn 5p": 25, "In 5s": 21, "Sn 5s": 4, "the rest": 3}, "states_at_the_fermi_level_per_eV_per_atom_of_its_element": {"In 5s": 0.13, "In 5p": 0.29, "Sn 5s": 0.071, "Sn 5p": 0.46}}, "ground_state": {"method": "r²SCAN", "program": "our DFT code", "energy_above_hull_meV_per_atom": 84, "magnetic_order": "none"}, "notes_on_the_results": {"notes": ["Within 1.5 eV of the Fermi level the density of states, per eV and atom and averaged over about 0.1 eV, is highest (0.54) at +0.25 eV. Within 1.5 eV of the Fermi level it is lowest (0.43) at +0.70 eV.", "The remaining notes are on the crystal's structure and ground state.", "The crystal's relaxation moved far from the starting structure.", "The crystal's relaxation began in space group Imm2 with 4 atoms in the primitive cell, and ended within 0.03 Å of the higher symmetry of space group Immm.", "Another structure of this formula, one from the Materials Project in space group C2/m, lies 7 meV per atom below the crystal."]}, "run_times": {"this_property": ["Our DFT code, r²SCAN single point with density of states (4 atoms, 11×11×11 k-mesh, 21×21×21 k-mesh for the density of states): 70 s on 16 vCPUs (Intel Xeon)."]}}